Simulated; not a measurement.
{"formula": "La6Rh2O", "space_group": "P2_1/c", "property": "relaxed structure and formation energy", "method": {"name": "r²SCAN", "program": "dft", "known_error": "On alloys and other crystals with few anions or none in our tests, it missed measured formation enthalpies by 0.05 eV per atom and volumes by 1.5% on average. Its competing phases and elements may have used any of our builds. Put on one zero, their energies agreed within 0.13 meV per atom in nine of ten, but about one magnetic run in fifty ended in another state."}, "notes": ["The hull is built from a list of measured and predicted phases of these elements, in the same method. Most of those were relaxed by a learned potential and then loosely by DFT, which in a few left the potential's cell as it was.", "In our tests the cohesive energies of 22 transition metals missed by 0.4 eV per atom on average, and a compound carries its elements' errors in proportion.", "The states at the Fermi level are averaged over about 0.1 eV.", "A label such as La1 counts that element's sites, in the structure's order.", "The formation energy is relative to double hcp La, fcc Rh and O₂ molecules.", "Our list of phases has no other structure of this formula, so none was compared."], "caution": "Some of these results are doubtful; see the notes after them.", "values": {"formation_energy_eV_per_atom": -1.072, "energy_above_hull_meV_per_atom": 33, "cohesive_energy_eV_per_atom": 5.22, "band_gap_eV": 0.0, "states_at_fermi_level_per_eV_per_atom": 0.81, "unenhanced_sommerfeld_coefficient_mJ_per_K2_per_mol_of_atoms": 1.9, "density_g_per_cm3": 7.0, "volume_Å3_per_atom": 27.83, "magnetic_order": "ferromagnetic", "kind_of_order_is_decided_in_this_method": true, "net_moment_μB_per_formula_unit": 1.47, "dimensions_of_bonding": 3, "is_polar": false, "nearest_neighbours_Å": {"La–O": 2.53, "La–Rh": 2.73}, "neighbours": {"La1": "1 O at 2.74 Å, 2 Rh at 2.98 and 3.01 Å and 10 La at 3.62 to 3.93 Å [1 more Rh at 3.78 Å]", "La2": "1 O at 2.53 Å, 3 Rh (1 at 2.84, 1 at 3.11 and 1 at 3.40 Å) and 9 La at 3.57 to 3.93 Å", "La3": "1 O at 2.63 Å, 2 Rh at 2.73 and 3.12 Å and 11 La at 3.57 to 4.12 Å [1 more Rh at 4.09 Å]", "Rh": "7 La at 2.73 to 3.40 Å", "O": "6 La (2 at 2.53, 2 at 2.63 and 2 at 2.74 Å) [OLa₆ octahedron]"}, "lowest_mixture_of_other_formulas": [{"formula": "La7Rh3", "space_group": "P6_3mc", "share_of_atoms": 0.741, "formation_energy_eV_per_atom": -0.572, "structure_is_from": "the Materials Project"}, {"formula": "La2O3", "space_group": "P-3m1", "share_of_atoms": 0.185, "formation_energy_eV_per_atom": -3.683, "structure_is_from": "the Materials Project"}, {"formula": "La", "share_of_atoms": 0.074}], "energy_above_that_mixture_meV_per_atom": 33}, "structure": {"cell": {"a": 6.75, "b": 7.287, "c": 12.382, "beta": 124.67}, "sites": [["La", "4e", 0.0951, 0.1699, 0.4316], ["La", "4e", 0.2512, 0.6619, 0.4366], ["La", "4e", 0.3744, 0.0495, 0.2424], ["Rh", "4e", 0.2122, 0.1214, 0.7675], ["O", "2a", 0, 0, 0]], "relaxed_in": "r²SCAN", "before_relaxation": {"source": "a calculated one from the Alexandria database", "space_group": "P2_1/c", "cell": {"a": 6.638, "b": 7.347, "c": 12.127, "beta": 122.35}, "sites": [["La", "4e", 0.1063, 0.1814, 0.4353], ["La", "4e", 0.2559, 0.6609, 0.4336], ["La", "4e", 0.3751, 0.0425, 0.2379], ["Rh", "4e", 0.1813, 0.1155, 0.7419], ["O", "2a", 0, 0, 0]]}}, "notes_on_the_results": {"notes": ["DFT reaches this structure both by itself and after a learned potential has taken the relaxation's first steps. No distortion of lower symmetry was looked for, except any that an order of spins or orbitals brings, so the crystal may be unstable against one.", "DFT often gives a metal weak moments that the real one lacks, so this one's may not be real."]}, "run_times": {"relaxation_and_ground_state": ["The learned potential PET-MAD, first guess at the structure, which DFT may not use (18 atoms): 14 s on 4 vCPUs (AMD EPYC).", "r²SCAN single point, 2 runs (18 atoms, 24 k-points, spin-polarised): 83 to 89 s each on 4 vCPUs (Intel Xeon).", "r²SCAN single point, 13 runs (18 atoms): from 16 s (72 k-points, light settings) to 3.2 min (200 k-points, spin-polarised) on 16 vCPUs (Intel Xeon), summing to 19 min.", "r²SCAN relaxation, 4 runs (18 atoms): from 51 s (90 k-points, 10 steps) to 3.6 min (90 k-points, spin-polarised, 8 steps) on 16 vCPUs, summing to 10 min.", "r²SCAN single point with band energies (18 atoms, 200 k-points, bands at 160 k-points, spin-polarised): 5.0 min on 16 vCPUs (Intel Xeon).", "Together these used 9.4 vCPU-hours."]}}